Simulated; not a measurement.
{"formula": "Y6NiIn2", "space_group": "P-62m", "property": "magnetic ground state among collinear orders", "method": {"name": "r²SCAN", "program": "dft", "known_error": "On metals with no moment on V to Ni or in an f shell in our tests, it told rightly whether a magnet has a net moment or is an antiferromagnet in 4 of 7, gave moments to 7 of 18 that have no magnetic order, and made weak magnets' moments several times too large. Its competing phases and elements may have used any of our builds. Put on one zero, their energies agreed within 0.13 meV per atom in nine of ten, but about one magnetic run in fifty ended in another state."}, "notes": ["The moments are spins alone, and a site's is that within a sphere whose radius is about 0.4 of its atom's shortest bond.", "A label such as Y1 counts that element's sites, in the structure's order.", "The polarisation is averaged over about 0.1 eV.", "Moments that are too large can reverse the polarisation's sign, as they do in iron.", "In our tests r²SCAN made most magnetic metals' net moments too large, a few by over half. A weak moment can be several times too large, and even a large one may not be real."], "caution": "Some of these results are doubtful; see the notes after them.", "structure": {"cell": {"a": 8.721, "c": 3.792}, "sites": [["Y", "3f", 0.4032, 0, 0], ["Y", "3g", 0.7629, 0, 0.5], ["Ni", "1a", 0, 0, 0], ["In", "2d", "1/3", "2/3", 0.5]], "relaxed_in": "r²SCAN", "starting_structure": "a calculated one from the Alexandria database"}, "values": {"magnetic_order": "ferromagnetic", "kind_of_order_is_decided_in_this_method": true, "net_moment_μB_per_formula_unit": 3.14, "magnetisation_T": 0.15, "site_moments_μB": {"Y1": 0.29, "Y2": 0.13, "Ni": 0.11, "In": -0.08}, "spin_polarisation_at_fermi_level_percent": 63, "list_of_orders": [{"order": "parallel spins", "energy_meV_per_magnetic_atom": 0}, {"order": "parallel spins with another filling of the orbitals", "energy_meV_per_magnetic_atom": 45}, {"order": "another order (0.2 μB on only 1/3 of the Y)", "energy_meV_per_magnetic_atom": 56}, {"order": "spins opposed in half of the Y1–Y1 pairs at 3.78 Å", "energy_meV_per_magnetic_atom": 59}]}, "ground_state": {"method": "r²SCAN", "program": "dft", "energy_above_hull_meV_per_atom": 16}, "notes_on_the_results": {"notes": ["By their coarse meshes of k-points, the list's energies can be several meV off.", "This is the lowest state found from eight collinear starts. The list's distances and energies, per magnetic atom, are from rougher runs with fewer k-points, on the structure relaxed from parallel spins. With the two compared states relaxed and with the full k-points, the best other state lies 52 meV per magnetic atom higher. Most of the moment lies outside the spheres of the atoms that count as magnetic, so these energies aren't couplings between those atoms' spins. The list leaves out further states, from +45 up. The atoms that count as magnetic here are half of the Y."]}}